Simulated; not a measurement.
{"conductor": "Al3Sc (L12)", "space_group": "Pm-3m (221)", "shape": "a free-standing (111) film", "atoms_in_the_bare_cut's_repeat": "Al39Sc13", "cover_on_the_upper_face": "F", "nominal_thickness_nm_at_r²SCAN's_lattice": 3.07, "series": ["The (111) films of Al3Sc (L12), with F on the upper face", "Covers on the 3.07 nm (111) film of Al3Sc (L12)"], "about": "The ballistic conductance counts the channels that are open along the current, with the atoms at rest. It's the most that this perfect periodic structure could pass, with ideal contacts, and isn't a resistivity: a real line conducts far less once it's longer than a mean free path, and roughness can scatter its surface's states most.", "method": "Plane-wave PAW DFT in VASP, in r²SCAN, PBEsol and RPBE, at 450 eV, with the datasets F, Al and Sc_sv, about 13 Å of vacuum and no dipole correction. The structure is r²SCAN's, and in PBEsol and RPBE it's scaled evenly to that method's own bulk volume, without being relaxed again. The self-consistent run, which gives the work function, has a Gaussian smearing of 0.06 eV, and k-points that span 60 Å or more. In its fixed potential we took the bands and their slopes at 130 k-points in r²SCAN. Our own script then continued each level linearly across its cell of that mesh, found the chemical potential at 300 K, and averaged the number of open channels over the electrons' energies. The bulk's values are calculated likewise, along the same direction. The nominal thickness is that of a layer that holds the conductor's atoms at the bulk's mean volume for an atom. The adsorption energy is over the bare film and half of a molecule of F2, at 0 K and with no zero-point energy, so a negative one binds. 1 fΩ m² is 10⁻¹⁵ Ω m², and one quantum is 77.5 µS.", "structure_found_by": "It's a flat cut through the crystal. It keeps r²SCAN's bulk lattice along its plane, in the shortest repeat. PBEsol relaxed all its atoms, both as cut and from a shaken start with no symmetry. The shaken one ended no lower, to within 13 meV, so r²SCAN then relaxed the other. Longer repeats and other packings weren't searched, so it needn't be the lowest form, and a real film might reconstruct or break up. One F atom in each repeat was then set on the upper face at 6 places in turn, and the whole film was shaken and relaxed in PBEsol. Those ended up to 0.56 eV apart, and r²SCAN relaxed the lowest, in any symmetry that it nearly had and that cost it no energy. Other coverages, other orders and starts beneath the face weren't tried. The cover has one atom in each repeat of the bare film, or 3.5 per nm². It's perfectly ordered, so it changes the bands but scatters nothing. Its atoms lie 5.8 Å apart, in rows that are 5.0 Å apart and run at 60° to [10-1] and 30° to [1-21]. r²SCAN's relaxation has 0.1 eV of smearing, and k-points that span 40 Å or more. With those it also tried a start with parallel moments and one with mixed signs. No moment of 0.1 μB stayed that lowers the cell by 3 meV, so the final runs start with no spin.", "tests": "Our sums gave free electrons' exact conductance within 1% in one, two and three dimensions, but they can miscount at a node or a small gap, usually upwards, unless the mesh there is very fine. Several metals' bulk conductances are within about 1% of those that a second code, our DFT code, gave by another method, and CoSi's and CuAl2's within 3%. A finer mesh moved most tested bulks' by at most about 1%. In seven films, of Cu, Ru, Mo, NiAl, MoP, CoSi and NbAs, a cutoff of 600 eV, 5 Å more vacuum, denser k-points or a finer mesh for the bands moved r²SCAN's conductance by at most 1.1%, its excess energy by 0.4% and its work function by 0.03 eV (0.7%). ", "lab_check": "The conductance hasn't been checked against measurements. The work functions missed our check, on 24 clean faces of ten elements, in films of 1.5 nm or more, against Derry, Kern and Worth's recommended values (as arXiv:1902.07811 quotes them). On average r²SCAN's were 0.28 eV (5.9%) off, PBEsol's 0.20 eV (4.2%) and RPBE's 0.41 eV (8.7%), mostly too low, where our mark was 5%. Their changes between faces were 38 to 43% off, against a mark of 35%, though about 89% had the right sign.", "results": {"r²SCAN": {"ballistic_conductance_along": {"[10-1]": {"in_quanta_of_2e2_over_h_per_nm_of_width": 14.4, "per_area_of_the_cross_section_per_fOhm_m2": 0.364, "the_bulk's_per_fOhm_m2": 0.571, "over_the_bulk's": 0.637, "over_the_bare_film's": 0.966, "quanta_with_the_chemical_potential_shifted_by_eV": {"-0.2": 14.9, "-0.1": 14.0, "+0.1": 14.8, "+0.2": 14.1}, "conductivity_over_the_bulk's_if_all_states_had_one_lifetime": 0.4}, "[1-21]": {"in_quanta_of_2e2_over_h_per_nm_of_width": 13.8, "per_area_of_the_cross_section_per_fOhm_m2": 0.349, "the_bulk's_per_fOhm_m2": 0.562, "over_the_bulk's": 0.621, "over_the_bare_film's": 0.954, "quanta_with_the_chemical_potential_shifted_by_eV": {"-0.2": 14.3, "-0.1": 13.5, "+0.1": 14.2, "+0.2": 13.5}, "conductivity_over_the_bulk's_if_all_states_had_one_lifetime": 0.398}}, "density_of_states_at_the_chemical_potential_per_eV_and_atom_of_the_conductor": 0.327, "the_bulk's_density_of_states": 0.291, "mean_of_the_two_faces'_work_functions_eV": 4.38, "adsorption_energy_eV_per_atom": -4.62}, "PBEsol": {"lengths_scaled_by": 0.9967, "ballistic_conductance_along": {"[10-1]": {"in_quanta_of_2e2_over_h_per_nm_of_width": 14.4, "per_area_of_the_cross_section_per_fOhm_m2": 0.366, "the_bulk's_per_fOhm_m2": 0.576, "over_the_bulk's": 0.635, "over_the_bare_film's": 0.96, "quanta_with_the_chemical_potential_shifted_by_eV": {"-0.2": 15.3, "-0.1": 14.2, "+0.1": 14.7, "+0.2": 14.3}, "conductivity_over_the_bulk's_if_all_states_had_one_lifetime": 0.401}, "[1-21]": {"in_quanta_of_2e2_over_h_per_nm_of_width": 13.9, "per_area_of_the_cross_section_per_fOhm_m2": 0.353, "the_bulk's_per_fOhm_m2": 0.567, "over_the_bulk's": 0.623, "over_the_bare_film's": 0.955, "quanta_with_the_chemical_potential_shifted_by_eV": {"-0.2": 14.8, "-0.1": 13.6, "+0.1": 14.2, "+0.2": 13.8}, "conductivity_over_the_bulk's_if_all_states_had_one_lifetime": 0.399}}, "density_of_states_at_the_chemical_potential_per_eV_and_atom_of_the_conductor": 0.353, "the_bulk's_density_of_states": 0.31, "mean_of_the_two_faces'_work_functions_eV": 4.36, "adsorption_energy_eV_per_atom": -4.36}, "RPBE": {"lengths_scaled_by": 1.0122, "ballistic_conductance_along": {"[10-1]": {"in_quanta_of_2e2_over_h_per_nm_of_width": 14.3, "per_area_of_the_cross_section_per_fOhm_m2": 0.357, "the_bulk's_per_fOhm_m2": 0.562, "over_the_bulk's": 0.635, "over_the_bare_film's": 0.948, "quanta_with_the_chemical_potential_shifted_by_eV": {"-0.2": 15.0, "-0.1": 14.1, "+0.1": 14.5, "+0.2": 14.1}, "conductivity_over_the_bulk's_if_all_states_had_one_lifetime": 0.403}, "[1-21]": {"in_quanta_of_2e2_over_h_per_nm_of_width": 13.8, "per_area_of_the_cross_section_per_fOhm_m2": 0.346, "the_bulk's_per_fOhm_m2": 0.556, "over_the_bulk's": 0.621, "over_the_bare_film's": 0.946, "quanta_with_the_chemical_potential_shifted_by_eV": {"-0.2": 14.7, "-0.1": 13.4, "+0.1": 14.0, "+0.2": 13.4}, "conductivity_over_the_bulk's_if_all_states_had_one_lifetime": 0.403}}, "density_of_states_at_the_chemical_potential_per_eV_and_atom_of_the_conductor": 0.358, "the_bulk's_density_of_states": 0.328, "mean_of_the_two_faces'_work_functions_eV": 4.22, "adsorption_energy_eV_per_atom": -4.11}}, "agreement_on_the_conductance_per_area": {"[10-1]": {"range_across_methods_as_percent_of_their_mean": 3, "it_is": "below the bulk's in every method"}, "[1-21]": {"range_across_methods_as_percent_of_their_mean": 2, "it_is": "below the bulk's in every method"}}, "inside_the_film": {"about": "In r²SCAN. The shares of the conductance along [10-1] weigh each state by its projections on the atoms' spheres, which favour d orbitals.", "layers": 13, "spacings_of_the_top_layers_in_the_bulk_and_here_A": [[2.359, 2.388], [2.359, 2.378], [2.359, 2.363]], "the_cover": {"atoms_per_nm2": 3.5, "height_over_the_conductor's_highest_atom_A": 1.26, "bonds_within_1.25_times_its_shortest_A": {"Al": [1.8], "Sc": [2.13]}, "percent_of_the_conductance": 0.5}, "percent_of_the_conductance_by_layer_from_the_top": [["Al3Sc", 8.6], ["Al3Sc", 8.5], ["Al3Sc", 7.1], ["Al3Sc", 7.3], ["Al3Sc", 8.1], ["Al3Sc", 8.3], ["Al3Sc", 7.9], ["Al3Sc", 7.4], ["Al3Sc", 7.4], ["Al3Sc", 6.3], ["Al3Sc", 6.1], ["Al3Sc", 7.9], ["Al3Sc", 8.5]], "surface_states": {"about": "States with over three quarters of their weight within 5 Å of the outermost atoms. We haven't tested which of them are topological.", "percent_of_the_conductance": 4, "percent_of_the_atoms_that_lie_there": 40}}, "structure_in_r²SCAN": {"repeat_A": [[5.7793, 0.0, 0.0], [2.8897, 5.005, 0.0]], "currents'_directions": {"[10-1]": [1.0, 0.0, 0.0], "[1-21]": [0.0, -1.0, 0.0]}, "atoms_A": [["Al", 4.308, 2.492, 7.356], ["Al", 2.888, 0.031, 7.355], ["Al", 1.467, 2.493, 7.356], ["Sc", -0.002, 0.004, 7.517], ["Al", 1.468, 0.852, 9.799], ["Al", 2.887, 3.309, 9.799], ["Al", 4.306, 0.852, 9.799], ["Sc", 5.777, 3.339, 9.873], ["Al", 7.224, 4.173, 12.203], ["Al", 5.777, 1.666, 12.203], ["Al", 4.33, 4.173, 12.203], ["Sc", 2.887, 1.669, 12.206], ["Al", 4.335, 2.503, 14.565], ["Al", 2.887, -0.006, 14.566], ["Al", 1.439, 2.502, 14.565], ["Sc", -0.002, -0.002, 14.577], ["Al", 1.443, 0.83, 16.93], ["Al", 2.887, 3.332, 16.93], ["Al", 4.332, 0.83, 16.93], ["Sc", 5.777, 3.332, 16.937], ["Al", 7.221, 4.162, 19.297], ["Al", 5.777, 1.662, 19.297], ["Al", 4.334, 4.162, 19.297], ["Sc", 2.887, 1.66, 19.296], ["Al", 4.333, 2.491, 21.658], ["Al", 2.887, -0.012, 21.659], ["Al", 1.443, 2.491, 21.659], ["Sc", -0.002, -0.012, 21.659], ["Al", 1.444, 0.819, 24.02], ["Al", 2.889, 3.319, 24.019], ["Al", 4.331, 0.82, 24.019], ["Sc", 5.778, 3.321, 24.021], ["Al", 7.223, 4.151, 26.386], ["Al", 5.779, 1.649, 26.384], ["Al", 4.335, 4.15, 26.387], ["Sc", 2.889, 1.648, 26.38], ["Al", 4.33, 2.48, 28.743], ["Al", 2.888, -0.016, 28.751], ["Al", 1.44, 2.48, 28.743], ["Sc", 0.001, -0.021, 28.747], ["Al", 1.438, 0.812, 31.108], ["Al", 2.885, 3.3, 31.098], ["Al", 4.332, 0.805, 31.117], ["Sc", 5.771, 3.306, 31.111], ["Al", 7.244, 4.178, 33.452], ["Al", 5.769, 1.727, 33.561], ["Al", 4.308, 4.142, 33.484], ["Sc", 2.857, 1.629, 33.449], ["Al", 4.241, 2.57, 35.843], ["Al", 3.038, -0.159, 35.773], ["Al", 1.552, 2.618, 35.986], ["Sc", 0.077, 0.084, 35.895], ["F", 1.02, 1.438, 37.242]]}, "run_times": ["r²SCAN relaxation of a bulk crystal, in VASP (4 atoms): 21 s on 16 vCPUs (AMD EPYC).", "r²SCAN bands of a bulk crystal, in VASP (4 atoms): 249 s on 32 vCPUs (Intel Xeon).", "PBEsol relaxation of a bulk crystal, in VASP, 2 runs (4 atoms): 11 to 19 s each on 16 vCPUs (AMD EPYC).", "PBEsol bands of a bulk crystal, in VASP (4 atoms): 132 s on 32 vCPUs (AMD EPYC).", "RPBE relaxation of a bulk crystal, in VASP, 2 runs (4 atoms): 11 to 17 s each on 16 vCPUs (AMD EPYC).", "RPBE bands of a bulk crystal, in VASP (4 atoms): 50 s on 32 vCPUs (AMD EPYC).", "PBEsol relaxation of a film, in VASP, 9 runs (52 to 53 atoms): 823 to 9,577 s each on 32 vCPUs (AMD EPYC, Intel Xeon).", "r²SCAN relaxation of a film, in VASP, 2 runs (52 to 53 atoms): 4,124 to 17,489 s each on 32 vCPUs (AMD EPYC).", "r²SCAN single point of a film, in VASP, 5 runs (52 to 53 atoms): 1,264 to 11,704 s each on 32 vCPUs (AMD EPYC, Intel Xeon).", "r²SCAN bands of a film, in VASP, 2 runs (52 to 53 atoms): 5,364 to 15,054 s each on 32 vCPUs (AMD EPYC, Intel Xeon).", "r²SCAN single point of a bulk crystal, in VASP (4 atoms): 198 s on 16 vCPUs (AMD EPYC).", "PBEsol bands of a film, in VASP, 2 runs (52 to 53 atoms): 1,840 to 8,951 s each on 32 vCPUs (AMD EPYC, Intel Xeon).", "PBEsol single point of a bulk crystal, in VASP (4 atoms): 56 s on 16 vCPUs (AMD EPYC).", "RPBE bands of a film, in VASP, 2 runs (52 to 53 atoms): 2,154 to 10,856 s each on 32 vCPUs (AMD EPYC).", "RPBE single point of a bulk crystal, in VASP (4 atoms): 57 s on 16 vCPUs (Intel Xeon).", "PBEsol relaxation of a film, in VASP, which ended unfinished (53 atoms): 11,388 s on 32 vCPUs (AMD EPYC).", "r²SCAN relaxation of a molecule, in VASP, 2 runs (2 atoms): 22 to 31 s each on 16 vCPUs (AMD EPYC).", "r²SCAN single point of a molecule, in VASP (2 atoms): 42 s on 16 vCPUs (AMD EPYC).", "PBEsol single point of a film, in VASP (52 atoms): 832 s on 32 vCPUs (AMD EPYC).", "PBEsol relaxation of a molecule, in VASP, 2 runs (2 atoms): 6 to 47 s each on 16 vCPUs (AMD EPYC).", "PBEsol single point of a molecule, in VASP (2 atoms): 12 s on 16 vCPUs (AMD EPYC).", "RPBE single point of a film, in VASP (52 atoms): 769 s on 32 vCPUs (AMD EPYC).", "RPBE relaxation of a molecule, in VASP, 2 runs (2 atoms): 8 to 17 s each on 16 vCPUs (AMD EPYC).", "RPBE single point of a molecule, in VASP (2 atoms): 12 s on 16 vCPUs (AMD EPYC)."]}